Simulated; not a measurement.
{"formula": "BaSr2Ir", "space_group": "Cm", "property": "relaxed structure and formation energy", "method": {"name": "r²SCAN+rVV10", "program": "our DFT code", "known_error": "On layered crystals in our tests, it missed measured formation enthalpies by 0.08 eV per atom and volumes by 1.9% on average. Its competing phases and elements may have used any of our builds. Put on one zero, their energies agreed within 0.13 meV per atom in nine of ten, but about one magnetic run in fifty ended in another state."}, "notes": ["A learned potential took the relaxation's first steps, and DFT finished it. No distortion of lower symmetry was looked for, except any that an order of spins or orbitals brings, so the crystal may be unstable against one.", "The values with spin–orbit coupling rest on a further run, with no atom moved. All the others leave it out. In our tests on six compounds, our DFT code and VASP differed by 0.01 eV per atom on average in the coupling's effect on the formation energy.", "The hull is built from a list of measured and predicted phases of these elements, in the same method. Most of those were relaxed by a learned potential and then loosely by DFT, which in a few left the potential's cell as it was.", "In our tests the cohesive energies of 22 transition metals missed by 0.4 eV per atom on average, and a compound carries its elements' errors in proportion.", "The states at the Fermi level are averaged over about 0.1 eV.", "A label such as Sr1 counts that element's sites, in the structure's order.", "The formation energy is relative to bcc Ba, fcc Sr (ferromagnetic in r²SCAN+rVV10, unlike the real metal; the moments lower that metal by about 8 meV per Sr atom) and fcc Ir."], "caution": "Some of these results are doubtful; see the notes after them.", "structure": {"cell": {"a": 7.562, "b": 13.028, "c": 7.183, "beta": 90.5}, "sites": [["Ba", "4b", 0, 0.1733, 0], ["Sr", "2a", 0.1861, 0, 0.457], ["Sr", "2a", 0.4772, 0, 0.0023], ["Sr", "4b", 0.154, 0.3264, 0.4548], ["Ir", "4b", 0.3278, 0.168, 0.2232]], "relaxed_in": "r²SCAN+rVV10", "before_relaxation": {"source": "a calculated one from the Alexandria database", "space_group": "Cm", "cell": {"a": 7.657, "b": 13.165, "c": 7.176, "beta": 90.52}, "sites": [["Ba", "4b", 0, 0.1718, 0], ["Sr", "2a", 0.1871, 0, 0.4648], ["Sr", "2a", 0.4789, 0, 0.0085], ["Sr", "4b", 0.1568, 0.3267, 0.4604], ["Ir", "4b", 0.3306, 0.1666, 0.2339]]}}, "values": {"formation_energy_eV_per_atom": -0.119, "energy_above_hull_meV_per_atom": 69, "cohesive_energy_eV_per_atom": 3.55, "band_gap_eV": 0.0, "states_at_fermi_level_per_eV_per_atom": 0.54, "unenhanced_sommerfeld_coefficient_mJ_per_K2_per_mol_of_atoms": 1.27, "density_g_per_cm3": 4.74, "volume_Å3_per_atom": 44.22, "magnetic_order": "none", "formation_energy_with_spin_orbit_eV_per_atom": -0.084, "band_gap_with_spin_orbit_eV": 0.0, "states_at_fermi_level_with_spin_orbit_per_eV_per_atom": 0.55, "dimensions_of_bonding": 2, "is_polar": true, "nearest_neighbours_Å": {"Ba–Ir": 2.93, "Sr–Ir": 2.94}, "neighbours": {"Ba": "2 Ir at 2.93 and 2.94 Å (95° apart)", "Sr1": "2 Ir at 2.96 Å (95° apart)", "Sr2": "2 Ir at 2.94 Å (96° apart)", "Sr3": "2 Ir at 2.96 Å (94° apart)", "Ir": "2 Ba at 2.93 and 2.94 Å and 4 Sr (1 at 2.94 and 3 at 2.96 Å)"}, "shortest_distances_of_other_pairs_Å": {"Sr–Sr": 3.95, "Ba–Sr": 3.99}, "lowest_mixture_of_other_formulas": [{"formula": "Sr6Ir", "space_group": "Pnma", "share_of_atoms": 0.408, "formation_energy_eV_per_atom": -0.128, "structure_is_from": "Alexandria"}, {"formula": "SrIr", "space_group": "P6_3/mmc", "share_of_atoms": 0.3, "formation_energy_eV_per_atom": -0.297, "structure_is_by_analogy": true}, {"formula": "Ba6Ir", "space_group": "Pnma", "share_of_atoms": 0.292, "formation_energy_eV_per_atom": -0.159, "structure_is_from": "Alexandria"}], "energy_above_that_mixture_meV_per_atom": 69}, "notes_on_the_results": {"notes": ["The strongest bonds, judged by their lengths, form layers, and the shortest contact between those is Sr–Sr at 4.48 Å.", "Another structure of this formula, one from Alexandria in space group Cmcm, lies 27 meV per atom below the crystal. That structure has a formation energy of −0.146 eV per atom and 38.0 Å³ per atom, and is listed with 8 atoms in its primitive cell. On its own mesh of k-points, that structure's gap is zero in r²SCAN+rVV10.", "No moments survive from a start with parallel spins.", "The Sr–Sr contact of 4.48 Å isn't counted as a bond, but is at most 5% longer than the bonds in Sr metal, so the crystal's bonding may well be three-dimensional after all."]}, "run_times": {"relaxation_and_ground_state": ["The learned potential PET-MAD, first guess at the structure, which DFT may not use (8 atoms): 13 s on 4 vCPUs (AMD EPYC).", "Our DFT code, r²SCAN+rVV10 single point, 2 runs (8 atoms): 16 s (90 k-points, light settings) and 39 s (36 k-points, spin-polarised) on 4 vCPUs (AMD EPYC).", "Our DFT code, r²SCAN+rVV10 single point (8 atoms, 90 k-points, spin-polarised, light settings): 17 s on 16 vCPUs (AMD EPYC).", "Our DFT code, r²SCAN+rVV10 relaxation, 2 runs (8 atoms): 21 s (5×5×5 k-mesh, 5 steps) and 21 s (256 k-points, 3 steps) on 16 vCPUs (AMD EPYC).", "Our DFT code, r²SCAN+rVV10 single point with band energies (8 atoms, 128 k-points, bands at 199 k-points): 25 s on 16 vCPUs (AMD EPYC).", "Our DFT code, r²SCAN+rVV10 single point with density of states (8 atoms, 4×4×4 k-mesh, 8×8×8 k-mesh for the density of states): 14 s on 16 vCPUs (AMD EPYC).", "Our DFT code, r²SCAN+rVV10+SOC single point with density of states (8 atoms, 4×4×4 k-mesh, 8×8×8 k-mesh for the density of states): 45 s on 16 vCPUs (AMD EPYC).", "Together these used 43 vCPU-minutes."]}}